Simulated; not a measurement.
{"formula": "Zn3BeTe4", "space_group": "I-42m", "property": "point defect", "of": {"defect": "interstitial Zn"}, "method": {"name": "HSE06 supercell at one k-point, with the atoms held where r²SCAN+rVV10 left them after a search in PBEsol, and corrected for its size", "program": "VASP 6.6.1, with our DFT code for the band gap and the permittivities, and pydefect 0.10.1 for the correction"}, "notes": ["Charges from +2 to −2 were calculated, in a supercell of 48 atoms whose images lie 11.2 Å apart. There, at one mean-value k-point, away from Γ, VASP relaxed eleven defect structures with PBEsol, and then, with r²SCAN+rVV10, the best at each charge that the defect held. A relaxation stops, often at its first step in the second functional, once it is predicted to gain under 4 meV more in the first or 8 meV in the second, and that gain is counted. One that runs out of steps may have up to 50 meV left. The size correction (after Kumagai and Oba) uses a static permittivity of 9.8 to 9.9 by axis.", "Each charge's spin was chosen at a k-point that splits degenerate levels, and in PBEsol unless another came close there, so a higher one may be the true one. Only its likeliest places were calculated, so a lower one may have been missed. Only the nearest neighbours are listed, so longer bonds may be left out.", "The remaining notes are on the crystal's structure and ground state.", "The gap in r²SCAN+rVV10 is typically 20 to 30% too narrow, by our tests.", "With spin–orbit coupling a gap in r²SCAN+rVV10 is usually too narrow, so it needn't be nearer the real one than the gap without."], "caution": "Some of these results are doubtful; see the notes after them.", "structure": {"cell": {"a": 5.972, "c": 11.918}, "sites": [["Zn", "2a", 0, 0, 0], ["Zn", "4d", 0, 0.5, 0.25], ["Be", "2b", 0, 0, 0.5], ["Te", "8i", 0.2368, 0.2368, 0.3802]], "relaxed_in": "r²SCAN+rVV10", "starting_structure": "a calculated one from the Alexandria database"}, "values": {"host_band_gap_eV": 2.78, "stable_charges": [2, 1, 0, -2], "further_charges_may_be_stable": true, "transition_levels": [{"charges": "+2/+1", "above_valence_band_eV": 1.23, "below_conduction_band_eV": 1.55}, {"charges": "+1/0", "above_valence_band_eV": 1.48, "below_conduction_band_eV": 1.31}, {"charges": "0/-2", "above_valence_band_eV": 2.46, "below_conduction_band_eV": 0.33}]}, "ground_state": {"method": "r²SCAN+rVV10", "program": "our DFT code", "energy_above_hull_meV_per_atom": 6, "magnetic_order": "none"}, "notes_on_the_results": {"notes": ["VASP then ran HSE06 on five of the defect's structures and on the perfect cell, with the atoms held. Those are the states that were stable in r²SCAN or might become so, and the hybrid hasn't tested any other charge. The valence-band top is the perfect cell's highest level, moved by r²SCAN's step from its k-point to the true top, and the gap of 2.8 eV is HSE06's by our DFT code. These values leave out spin–orbit coupling, which narrows the ground state's gap by 0.27 eV.", "As the Fermi level rises through the gap, the defect's charge goes from +2 to +1, then 0, then −2. (+2/+1) lies 1.23 eV above the valence-band top and 1.55 eV below the conduction-band bottom. (+1/0) lies 1.48 eV above the valence-band top and 1.31 eV below the conduction-band bottom. (0/−2) lies 2.46 eV above the valence-band top and 0.33 eV below the conduction-band bottom. It takes more than one electron at once, but there the charge −1 lies 0.07 eV higher, so near that a negative U isn't shown.", "Counting from the valence-band top, the study from r²SCAN+rVV10's energies, in the same gap, has (+2/+1) at 1.11 eV; (+1/0) at 1.42 eV; (0/−2) at 2.33 eV.", "At a charge of +2, it has 4 Te at 2.64 Å, 2 Be at 3.02 to 3.05 Å and 4 Zn at 3.06 to 3.11 Å. At a charge of +1, with one unpaired electron and 39% of the atoms' spin on one Zn, it has 4 Te at 2.73 to 2.76 Å, 5 Zn at 2.77 to 3.05 Å and 1 Be at 3.25 Å. At a charge of 0, it has 5 Zn at 2.55 to 3.01 Å and 4 Te at 2.81 to 2.88 Å. At a charge of −2, it has 3 Zn at 2.52 to 2.73 Å and 3 Te at 2.79 to 3.03 Å, and one Zn atom has moved 1.8 Å off its site.", "HSE06 often makes so wide a gap too narrow, by a few tenths of an eV or, in the widest, by over 2 eV, so levels may lie further from one edge or both than is given, and one just inside the true gap may be missed."], "on_the_method": {"known_error": "This sort of defect wasn't checked systematically, but donors' levels deeper than 0.1 eV were 0.3 eV from measured ones on average, and anion vacancies' 0.5 eV."}}, "run_times": {"this_property": ["Our DFT code, r²SCAN single point, 2 runs (8 atoms): 8 s (200 k-points) and 13 s (75 k-points) on 4 vCPUs.", "Our DFT code, r²SCAN single point with band energies, 2 runs (8 atoms, 75 k-points): 8 s (bands at 25 k-points) and 21 s (bands at 49 k-points) on 4 vCPUs.", "Our DFT code, HSE06 single point with band energies (8 atoms, 75 k-points, bands at 4 k-points): 79 s on 16 vCPUs (AMD EPYC).", "Our DFT code, r²SCAN single point with band energies (8 atoms, 5×5×5 k-mesh, bands at 4 k-points): 10 s on 4 vCPUs (AMD EPYC).", "Our DFT code, r²SCAN DFPT Γ-point phonons, permittivity and Born charges with their ground state (8 atoms, 75 k-points, 7×7×7 k-mesh for the density and further k-points of its own for the field's response): 51 s on 16 vCPUs (AMD EPYC).", "pydefect, finite-size charge corrections, 17 runs: 2 to 3 s each on 4 vCPUs (AMD EPYC), summing to 35 s.", "Its runs, timed or not, include those on the perfect crystal, and the semilocal search for the defect's structures."]}}